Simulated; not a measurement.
{"formula": "AgRhF5", "space_group": "C2/c", "property": "orbital make-up of the electronic states", "method": {"name": "r²SCAN, with Löwdin's projections of the states", "program": "our DFT code", "known_error": "In our tests on 61 crystals, our DFT code and VASP agreed within 0.05 eV on a centre and 1 point on a share nine times in ten, but another choice of orbitals often changes a share by 10 to 60% of itself, and typically moves a centre by 0.1 eV, or by 0.3 for an early metal's d and 0.7 for a metal's p."}, "notes": ["Our DFT code projects the states on free atoms' orbitals, made orthogonal by Löwdin's method, and our own script averages over energy, so counts and shares are approximate.", "A shell's centre is the mean energy of the middle 80% of its filled states, over all its element's atoms, and its marks are the means around their 10% and 90% points. Its count includes its share of the bonds, so a formally empty shell has one too.", "What a shell has below the lowest energy that is counted, as in the 2s bands of N, O and F, is left out, so its count can be short.", "Energies are from the valence-band top, and states are counted down to −12 eV. A shell may have gaps between its marks, so its centre is a mean and needn't be a level. Weight in a distant band can pull a mark far out, and the centre too.", "The shares of the highest filled and the lowest empty state are means over any states that are degenerate with them. Those within 0.3 eV can differ, since a flatter band nearby can outweigh that state.", "The rest of the states lies in shells that aren't named, such as most elements' outer s, or in no orbital, as between the atoms. Most metals' empty p shells aren't projected on, so their neighbours' counts and shares take in part of that weight.", "The remaining notes are on the crystal's structure and ground state.", "r²SCAN can choose the wrong magnetic order, or give one to a crystal that really has none."], "caution": "The crystal's structure or ground state is in some doubt; see the notes after the results.", "structure": {"cell": {"a": 8.674, "b": 6.708, "c": 7.483, "beta": 112.02}, "sites": [["Ag", "4e", 0, 0.4733, 0.25], ["Rh", "4a", 0, 0, 0], ["F", "4e", 0, 0.0986, 0.25], ["F", "8f", 0.0654, 0.2689, 0.979], ["F", "8f", 0.2249, 0.0834, 0.6255]], "relaxed_in": "r²SCAN", "starting_structure": "a calculated one from the Alexandria database"}, "values": {"filled_shells": {"Ag 4d": {"electrons_per_atom": 9.7, "centre_eV": -1.18, "lower_mark_eV": -3.1, "upper_mark_eV": -0.4}, "Rh 4d": {"electrons_per_atom": 6.7, "centre_eV": -3.28, "lower_mark_eV": -6.9, "upper_mark_eV": -0.5}, "F 2p": {"electrons_per_atom": 5.5, "centre_eV": -4.33, "lower_mark_eV": -6.5, "upper_mark_eV": -2.0}}, "shares_within_0.3_eV_of_the_valence_band_top_percent": {"Ag 4d": 46, "F 2p": 26, "Rh 4d": 26, "the rest": 2}, "shares_within_0.3_eV_of_the_conduction_band_bottom_percent": {"Rh 4d": 55, "F 2p": 31, "Ag 4d": 12, "the rest": 2}, "shares_of_the_highest_filled_state_percent": {"Ag 4d": 60, "F 2p": 25, "Rh 4d": 13, "the rest": 2}, "shares_of_the_lowest_empty_state_percent": {"Rh 4d": 65, "F 2p": 28, "Ag 4d": 3, "the rest": 5}, "other_spins_edge_below_the_valence_band_top_eV": 0.28, "other_spins_edge_above_the_conduction_band_bottom_eV": 0.81, "top_and_bottom_have_opposite_spins": false}, "ground_state": {"method": "r²SCAN", "program": "our DFT code", "energy_above_hull_meV_per_atom": 15, "magnetic_order": "ferromagnetic", "kind_of_order_is_decided_in_this_method": false}, "notes_on_the_results": {"notes": ["The remaining notes are on the crystal's structure and ground state.", "Another structure of this formula, one built by analogy with a form of AgCoF₅, in space group C2/c too but with its atoms arranged differently, lies 8 meV per atom below the crystal.", "The magnetic order is undecided, since the lowest states are too close to rank with confidence.", "The gap depends on the order: in r²SCAN and on the same k-points, another state, with opposed spins and no net moment, has a gap that is 0.17 eV wider.", "Without a U, the gap in r²SCAN of a compound with moments on an open d shell can be several times too narrow.", "The ground state leaves out spin–orbit coupling, which is strong on Rh, and can change or remove the moments, and with them the order and any gap."]}, "run_times": {"this_property": ["Our DFT code, r²SCAN single point with density of states (14 atoms, 180 k-points, 968-point k-mesh for the density of states, spin-polarised): 67 s on 16 vCPUs (AMD EPYC)."]}}